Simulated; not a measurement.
{"material": "HfO2 with Ce on 6.25% of the cation sites, as a (111) film at -1% biaxial strain", "series": ["Fluorite oxides with 2 Ce on cation sites, in a cell of 32 formula units, as a (111) film at -1% strain: the host changes", "HfO2 with 2 X on cation sites, in a cell of 32 formula units, as a (111) film at -1% strain: the element X changes", "HfO2 with 2 Ce on cation sites, in a cell of 32 formula units, as a (111) film: the strain changes"], "method": "Plane-wave PAW DFT in our DFT code, with static nuclei, in a neutral periodic cell of 32 formula units, Hf30Ce2O64. Structures were searched with the learned potential PET-MAD, which also proposed the steps, and relaxed on r²SCAN+rVV10's forces at the k-point (¼, ¼, ¼). Values in r²SCAN, PBEsol and LDA are each relaxed again in that functional, on its own lattice, and HSE06's are single points on the r²SCAN+rVV10 structures. Energies, gaps and charges are taken on four k-points that include Γ, after a search for lower electronic states, which also tries spin in the main method, and in the others if the gap is narrow. A gap is between the last filled and the first empty level there, a defect's included. The smooth cutoff is centred at 570 eV, or 510 eV in HSE06. The film is a bulk cell with no surfaces, whose plane is held at this strain from the same composition's stress-free polar phase (positive is tensile). It can stretch and shear out of that plane. The polar phase's long axis is a, its polar and spacer layers alternate along b, and its polar axis is c. Space groups are those of the pure oxides. The starting state was tested for a plateau by relaxing its atoms further, towards 0.001 eV/Å, and then its cell if they moved, and any fall of over 0.5 meV per formula unit was kept. The reversed states and any minimum on a route weren't tested so. The cations are in one fixed quasi-random arrangement. Coordinations are Hoppe's effective ones, with their weighted bond lengths. The dopants' and vacancies' sites aren't searched again in the reversed state, so it can differ in energy. Uniform reversal is a climbing elastic band on which the rows of anions along c are held in step, as is the ions' net shift along a and b. The atoms are otherwise free. A barrier is its top over the starting state. That top wasn't tested for a second unstable direction, so a lower way may lie beside it. The polarisation is half the charge that a reversal moves along c, by Berry phases. Those phases, and the images' and the reversed state's energies, are at (¼, ¼, ¼). The steepest slope is the field along c at which the band's own path would run downhill throughout. Nothing is relaxed in a field, so it only estimates the intrinsic coercive field. Real films switch by nuclei and moving walls, at lower fields. The free path holds no atoms, and its barrier depends on the cell's size. It was searched with PET-MAD, on which its way between the saddles rests. The other methods have only the saddle that is highest in the main one.", "known_errors": ["The checks against measurements give mean differences, for r²SCAN+rVV10 unless another method is named. Our marks were set beforehand. A value's is in brackets, and changes between compositions or stresses have to be within 50% of their size, with 80% going the right way.", "The polarisation by the tetragonal route, against spontaneous ones inferred from Y-doped HfO2 films: 12% off on 3 values (mark 20%). This met our marks.", "That polarisation, against √3 times the remanent one of (111) HfO2 films with Ce, Y or Zr: 2.1 times as large on 5 values (mark 20%); the changes are 46% off; 2 of 2 go the right way. This missed our marks. A remanent value counts only the part of a film that is polar and switches.", "The steepest slope of a uniform reversal's energy against its polarisation, on the route where it's least, against the coercive fields along c of (111) HfO2 films with Ce, Y or Zr: 7.7 times as large on 5 values (mark 50%). This missed our marks. Films switch by nuclei and moving walls.", "Barriers have no measured values. Other dopants weren't checked, nor the effects of vacancies or strain.", "VASP's r²SCAN+rVV10 differs by 4% on 22 barriers (of 74 meV per formula unit on average).", "In undoped crystals, on 24 barriers (of 106 meV per formula unit on average), the differences from the RPA are 5% for r²SCAN+rVV10, 7% for r²SCAN, 5% for PBEsol, 9% for LDA and 12% for HSE06.", "The free path is searched twice, the second time harder, and the lower sound one is kept. ", "Our DFT code warns that the Berry phases' mesh is coarse, but 2×2×4 k-points changed 15 polarisations by 0.3% at most.", "Another quasi-random arrangement of the dopants changed 48 uniform barriers by 11% on average, and 37 meV per formula unit at most."], "starting_state": {"r²SCAN+rVV10": {"a_b_c_A": [5.224, 5.032, 5.061], "angles_deg": [89.1, 89.3, 89.3], "volume_per_cation_site_A3": 33.25, "by_element": {"Ce": {"coordination": 6.7, "bond_A": 2.255, "bader_charge_e": 2.41}, "Hf": {"coordination": 6.8, "bond_A": 2.128, "bader_charge_e": 2.73}, "O": {"coordination": 3.4, "bond_A": 2.132, "bader_charge_e": -1.35}}, "mean_anion_shifts_from_fluorite_A": {"tetragonal_along_a": 0.344, "polar_along_c": 0.284, "antipolar_along_c": 0.285}, "mean_stress_in_the_plane_GPa": -3.8}, "gap_eV": {"r²SCAN+rVV10": 2.42, "HSE06": 4.06}}, "uniform_reversal": {"by the tetragonal structure": {"motion": "The threefold oxygens go back through their fluorite sites, and the same layers end polar.", "barrier_meV_per_formula_unit": {"r²SCAN+rVV10": 74.4, "r²SCAN": 73.1, "PBEsol": 67.4, "LDA": 65.8, "HSE06": 66.5}, "polarisation_uC_per_cm2": {"r²SCAN+rVV10": 53.7, "r²SCAN": 51.7, "PBEsol": 53.7, "LDA": 55.9}, "steepest_slope_as_a_field_there_and_back_MV_per_cm": {"r²SCAN+rVV10": [15.6, 15.9], "r²SCAN": [15.0, 15.3], "PBEsol": [14.9, 15.1], "LDA": [15.0, 15.1]}, "reversed_state's_energy_meV_per_formula_unit": {"r²SCAN+rVV10": 6.1, "r²SCAN": 6.1, "PBEsol": 5.6, "LDA": 6.0}, "r²SCAN+rVV10": {"band": "It began as a straight one by the undistorted tetragonal structure, since a band by way of the relaxed tetragonal minimum was higher.", "polarisation_normal_to_the_film_uC_per_cm2": 31.7, "anions'_mean_travel_against_the_cations_A": 0.574, "effective_charge_of_an_anion_over_that_travel_e": -1.94, "images": {"charge_switched_uC_per_cm2": [0.0, 6.8, 13.6, 21.0, 28.8, 35.6, 56.3, 73.2, 79.3, 86.7, 93.8, 100.6, 107.5], "energy_meV_per_formula_unit": [0.0, 8.3, 28.4, 50.9, 65.6, 68.9, 66.6, 74.4, 71.3, 57.1, 34.7, 14.5, 6.1], "largest_force_left_eV_per_A": 0.03}}, "top": {"r²SCAN+rVV10": {"a_b_c_A": [5.22, 5.056, 5.066], "angles_deg": [88.8, 89.3, 89.1], "volume_per_cation_site_A3": 33.41, "by_element": {"Ce": {"coordination": 7.1, "bond_A": 2.27, "bader_charge_e": 2.41}, "Hf": {"coordination": 6.4, "bond_A": 2.124, "bader_charge_e": 2.73}, "O": {"coordination": 3.2, "bond_A": 2.131, "bader_charge_e": -1.36}}, "mean_anion_shifts_from_fluorite_A": {"tetragonal_along_a": 0.284, "polar_along_c": -0.097, "antipolar_along_c": -0.066}, "mean_stress_in_the_plane_GPa": -2.8}, "gap_eV": {"r²SCAN+rVV10": 2.69, "HSE06": 4.27}}}, "with the layers changing roles": {"motion": "The spacer layers turn polar as the polar ones turn into spacers. Halfway is the Pbcn structure, or the tetragonal one where the antipolar shift vanishes.", "barrier_meV_per_formula_unit": {"r²SCAN+rVV10": 80.4, "r²SCAN": 63.0, "PBEsol": 73.1, "HSE06": 53.6}, "HSE06_along_the_band": {"about": "The r²SCAN+rVV10 top is image 6, where the start is 0. HSE06 was run on each inner image whose r²SCAN+rVV10 energy over the start is positive and exceeds 80% of HSE06's at that top, and its highest counts as its top. Its own path wasn't relaxed.", "energy_by_image_meV_per_formula_unit": {"3": 42.0, "4": 49.7, "5": 52.7, "6": 53.6, "7": 52.6, "8": 49.3, "9": 41.4}}, "another_way": "In r²SCAN+rVV10 this band keeps an antipolar shift halfway, as the Pbcn structure does. A second band to the same state, begun by the tetragonal structure, has a barrier of 68.9 meV per formula unit. So this route's other values aren't for the lowest way to that state. It's also under the other routes' barriers to reversal.", "polarisation_uC_per_cm2": {"r²SCAN+rVV10": 53.2, "r²SCAN": 51.2, "PBEsol": 53.2, "LDA": 55.4}, "steepest_slope_as_a_field_there_and_back_MV_per_cm": {"r²SCAN+rVV10": [14.1, 14.1], "r²SCAN": [12.4, 12.4], "PBEsol": [13.5, 13.5]}, "reversed_state's_energy_meV_per_formula_unit": {"r²SCAN+rVV10": 0.0, "r²SCAN": 0.0, "PBEsol": 0.0, "LDA": 0.0}, "no_field": "In LDA the band takes another way, or is too irregular for one.", "antipolar_shift_near_halfway_A": {"r²SCAN+rVV10": 0.19, "r²SCAN": 0.24, "PBEsol": 0.19, "LDA": 0.01}, "r²SCAN+rVV10": {"polarisation_normal_to_the_film_uC_per_cm2": 31.4, "anions'_mean_travel_against_the_cations_A": 0.568, "effective_charge_of_an_anion_over_that_travel_e": -1.94, "images": {"charge_switched_uC_per_cm2": [0.0, 8.8, 18.3, 28.0, 37.1, 45.4, 53.4, 61.7, 70.0, 78.9, 88.4, 97.7, 106.4], "energy_meV_per_formula_unit": [0.0, 13.4, 40.6, 62.1, 74.1, 79.5, 80.8, 79.2, 73.4, 61.3, 39.8, 13.1, 0.0], "largest_force_left_eV_per_A": 0.04}}, "top": {"r²SCAN+rVV10": {"a_b_c_A": [5.379, 5.021, 5.137], "angles_deg": [88.4, 86.8, 87.7], "volume_per_cation_site_A3": 34.59, "by_element": {"Ce": {"coordination": 6.7, "bond_A": 2.266, "bader_charge_e": 2.42}, "Hf": {"coordination": 6.0, "bond_A": 2.103, "bader_charge_e": 2.73}, "O": {"coordination": 3.0, "bond_A": 2.113, "bader_charge_e": -1.36}}, "mean_anion_shifts_from_fluorite_A": {"tetragonal_along_a": 0.373, "polar_along_c": -0.001, "antipolar_along_c": 0.194}, "mean_stress_in_the_plane_GPa": -1.0}, "gap_eV": {"r²SCAN+rVV10": 2.55, "HSE06": 4.15}}}, "across the cation planes": {"motion": "The threefold oxygens go on through a plane of cations, by the Pbcm structure. That moves charge the opposite way to the other two routes.", "barrier_meV_per_formula_unit": {"r²SCAN+rVV10": 158.2, "r²SCAN": 172.5, "PBEsol": 157.6, "LDA": 153.5, "HSE06": 184.3}, "polarisation_uC_per_cm2": {"r²SCAN+rVV10": 68.2, "r²SCAN": 69.7, "PBEsol": 68.4, "LDA": 68.2}, "steepest_slope_as_a_field_there_and_back_MV_per_cm": {"r²SCAN+rVV10": [18.9, 18.5], "r²SCAN": [18.8, 18.6], "PBEsol": [20.3, 19.1], "LDA": [20.3, 19.5]}, "reversed_state's_energy_meV_per_formula_unit": {"r²SCAN+rVV10": 2.8, "r²SCAN": 2.9, "PBEsol": 2.8, "LDA": 3.0}, "r²SCAN+rVV10": {"polarisation_normal_to_the_film_uC_per_cm2": 40.2, "anions'_mean_travel_against_the_cations_A": 0.691, "effective_charge_of_an_anion_over_that_travel_e": -2.05, "images": {"charge_switched_uC_per_cm2": [0.0, 7.4, 17.7, 30.6, 46.6, 65.4, 87.6, 104.8, 118.2, 128.8, 136.4], "energy_meV_per_formula_unit": [0.0, 9.3, 40.2, 90.6, 141.0, 158.2, 144.6, 96.0, 45.1, 12.6, 2.8], "largest_force_left_eV_per_A": 0.03}}, "top": {"r²SCAN+rVV10": {"a_b_c_A": [5.234, 4.976, 5.02], "angles_deg": [90.3, 89.6, 89.8], "volume_per_cation_site_A3": 32.68, "by_element": {"Ce": {"coordination": 6.6, "bond_A": 2.261, "bader_charge_e": 2.4}, "Hf": {"coordination": 6.4, "bond_A": 2.124, "bader_charge_e": 2.72}, "O": {"coordination": 3.2, "bond_A": 2.122, "bader_charge_e": -1.35}}, "mean_anion_shifts_from_fluorite_A": {"tetragonal_along_a": 0.392, "polar_along_c": 0.612, "antipolar_along_c": 0.614}, "mean_stress_in_the_plane_GPa": -1.1}, "gap_eV": {"r²SCAN+rVV10": 2.34, "HSE06": 3.97}}}}, "easiest_uniform_route": {"r²SCAN+rVV10": "with the layers changing roles", "r²SCAN": "with the layers changing roles", "note": "r²SCAN+rVV10 counts the second band with the layers changing roles. The other methods have only the first bands."}, "lowest_free_path_found": {"search": "PET-MAD relaxed 14 paths, towards 3 reversed states. The one that was kept, by its r²SCAN+rVV10 top, began as the route across the cation planes, taken by single rows of oxygen. It has 7 high summits in PET-MAD, of which r²SCAN+rVV10 refined 2. No path began from the second, lower band with the layers changing roles, which might have led to a lower one.", "barrier_meV_per_formula_unit": {"r²SCAN+rVV10": 43.9, "r²SCAN": 44.4, "PBEsol": 41.3, "LDA": 44.1, "HSE06": 44.5}, "PET-MAD": {"deepest_well_on_the_way_under_both_polar_states_meV_per_formula_unit": 15}, "r²SCAN+rVV10": {"barrier_eV_per_cell": 1.4, "barrier_over_the_lowest_uniform_one": 0.64, "rows_of_oxygen_at_the_top": {"under a fifth of the way": 0, "on their way": 4, "over four fifths of the way": 4}}, "top": {"r²SCAN+rVV10": {"a_b_c_A": [5.199, 5.053, 5.1], "angles_deg": [88.5, 89.1, 89.4], "volume_per_cation_site_A3": 33.48, "by_element": {"Ce": {"coordination": 6.6, "bond_A": 2.256, "bader_charge_e": 2.41}, "Hf": {"coordination": 6.7, "bond_A": 2.127, "bader_charge_e": 2.73}, "O": {"coordination": 3.3, "bond_A": 2.129, "bader_charge_e": -1.35}}, "mean_anion_shifts_from_fluorite_A": {"tetragonal_along_a": 0.302, "polar_along_c": 0.86, "antipolar_along_c": 0.86}, "mean_stress_in_the_plane_GPa": -1.3}, "gap_eV": {"r²SCAN+rVV10": 2.45, "HSE06": 4.08}}}, "changes": {"from": "HfO2 with Ce on 6.25% of the cation sites, as a (111) film at 0% biaxial strain", "the barrier to uniform reversal by the tetragonal structure, in meV per formula unit": {"r²SCAN+rVV10": 1.2, "r²SCAN": 0.5, "PBEsol": 0.9, "LDA": 1.2, "HSE06": -2.5, "methods_agree_on_the_sign": "too close to tell"}, "the barrier to uniform reversal with the layers changing roles, in meV per formula unit": {"r²SCAN+rVV10": -5.6, "r²SCAN": 1.6, "PBEsol": -6.6, "HSE06": 2.2, "methods_agree_on_the_sign": "no among these, but there is no value in LDA", "note": "The other case's record lists a doubt on this."}, "the barrier to uniform reversal across the cation planes, in meV per formula unit": {"r²SCAN+rVV10": -9.0, "r²SCAN": -7.2, "PBEsol": -11.0, "LDA": -11.9, "HSE06": -11.1, "methods_agree_on_the_sign": "yes"}, "the barrier on the lowest free path found, in meV per formula unit": {"r²SCAN+rVV10": -11.8, "r²SCAN": -16.3, "PBEsol": -14.1, "LDA": -10.4, "methods_agree_on_the_sign": "yes"}, "the polarisation that reverses by the tetragonal structure, in μC/cm²": {"r²SCAN+rVV10": 2.0, "r²SCAN": 2.1, "PBEsol": 1.9, "LDA": 1.9, "methods_agree_on_the_sign": "yes"}, "the polarisation that reverses across the cation planes, in μC/cm²": {"r²SCAN+rVV10": -1.0, "r²SCAN": -1.0, "PBEsol": -0.9, "LDA": -0.9, "methods_agree_on_the_sign": "yes"}}, "r²SCAN+rVV10_structure_at_the_top_by_the_tetragonal_structure": {"cell_A": [[10.439, 0.12, 0.086], [0.04, 10.111, 0.086], [0.04, 0.12, 10.13]], "fractional_positions": {"Ce": "0.9967 0.0002 0.0204; 0.2534 0.5011 0.2719", "Hf": "0.9943 0.9998 0.5231; 0.0038 0.2475 0.2770; 0.0014 0.2498 0.7704; 0.9947 0.5028 0.0222; 0.9935 0.4999 0.5235; 0.0010 0.7475 0.2738; 0.0032 0.7423 0.7718; 0.2553 0.0014 0.2771; 0.2591 0.0086 0.7778; 0.2458 0.2494 0.0236; 0.2455 0.2479 0.5283; 0.2584 0.5060 0.7778; 0.2494 0.7545 0.0246; 0.2435 0.7501 0.5297; 0.4976 0.0009 0.0250; 0.4922 0.0020 0.5235; 0.5055 0.2438 0.2734; 0.5068 0.2473 0.7740; 0.4995 0.4995 0.0215; 0.4927 0.5029 0.5256; 0.5050 0.7469 0.2760; 0.5024 0.7488 0.7757; 0.7560 0.0039 0.2798; 0.7538 0.0030 0.7744; 0.7458 0.2499 0.0292; 0.7455 0.2505 0.5265; 0.7560 0.5031 0.2769; 0.7557 0.5040 0.7775; 0.7430 0.7483 0.0255; 0.7432 0.7480 0.5263", "O": "0.1501 0.1276 0.1527; 0.1007 0.1174 0.3975; 0.1482 0.1159 0.6465; 0.1127 0.1320 0.8931; 0.0944 0.3697 0.1374; 0.1470 0.3608 0.3923; 0.0910 0.3645 0.6348; 0.1590 0.3741 0.8884; 0.1411 0.6284 0.1410; 0.0986 0.6251 0.4031; 0.1470 0.6175 0.6493; 0.1033 0.6235 0.8975; 0.1039 0.8686 0.1475; 0.1591 0.8682 0.3907; 0.0875 0.8613 0.6341; 0.1550 0.8721 0.8859; 0.4001 0.1296 0.1469; 0.3501 0.1324 0.3969; 0.3985 0.1334 0.6472; 0.3567 0.1365 0.8959; 0.3526 0.3803 0.1229; 0.4109 0.3800 0.3878; 0.3379 0.3890 0.6308; 0.4136 0.3928 0.8747; 0.4016 0.6349 0.1414; 0.3584 0.6396 0.4016; 0.3984 0.6328 0.6491; 0.3525 0.6361 0.8957; 0.3446 0.8871 0.1342; 0.4105 0.8898 0.3817; 0.3388 0.8875 0.6355; 0.4054 0.8874 0.8859; 0.6474 0.1148 0.1463; 0.6028 0.1150 0.3964; 0.6469 0.1198 0.6464; 0.6045 0.1209 0.8975; 0.5951 0.3619 0.1340; 0.6590 0.3609 0.3812; 0.5922 0.3652 0.6330; 0.6579 0.3685 0.8867; 0.6481 0.6155 0.1458; 0.6038 0.6149 0.3963; 0.6465 0.6181 0.6477; 0.6041 0.6224 0.8968; 0.5923 0.8614 0.1330; 0.6577 0.8615 0.3824; 0.5887 0.8648 0.6338; 0.6527 0.8687 0.8858; 0.8907 0.1393 0.1517; 0.8512 0.1326 0.3986; 0.8994 0.1321 0.6458; 0.8505 0.1351 0.8918; 0.8422 0.3895 0.1316; 0.9054 0.3869 0.3850; 0.8414 0.3847 0.6361; 0.9097 0.3863 0.8833; 0.8980 0.6321 0.1468; 0.8507 0.6334 0.3962; 0.8966 0.6315 0.6461; 0.8517 0.6291 0.8979; 0.8402 0.8798 0.1385; 0.9097 0.8893 0.3801; 0.8352 0.8901 0.6254; 0.8980 0.8785 0.8744"}}, "notes_on_the_results": {"doubts": ["In LDA the band with the layers changing roles settled on another way than in r²SCAN+rVV10, so its top (59.9 meV per formula unit) isn't counted as this route's barrier."]}, "run_times": ["tighter r²SCAN+rVV10 relaxations of the phases in our DFT code, 6 runs (96 atoms): 58 to 239 s each on 8 vCPUs (AMD EPYC, Intel Xeon).", "one route's r²SCAN+rVV10 relaxations and elastic bands in our DFT code, with starts and steps from PET-MAD, 5 runs (96 atoms): 1,068 to 2,599 s each on 8 vCPUs (Intel Xeon).", "a search for paths with PET-MAD, and its r²SCAN+rVV10 saddles in our DFT code, 2 runs (96 atoms): 1,461 to 1,983 s each on 16 vCPUs (AMD EPYC, Intel Xeon).", "r²SCAN+rVV10 single points in our DFT code, with a search for lower electronic states and Bader charges (96 atoms): 2,956 s on 8 vCPUs (Intel Xeon).", "the phases, bands and saddle relaxed again in r²SCAN, in our DFT code, with steps from PET-MAD (96 atoms): 2,301 s on 8 vCPUs (Intel Xeon).", "tighter r²SCAN relaxations of the phases in our DFT code (96 atoms): 305 s on 8 vCPUs (Intel Xeon).", "r²SCAN single points in our DFT code, with a search for lower electronic states (96 atoms): 1,724 s on 8 vCPUs (Intel Xeon).", "the phases, bands and saddle relaxed again in PBEsol, in our DFT code, with steps from PET-MAD (96 atoms): 4,546 s on 8 vCPUs (Intel Xeon).", "tighter PBEsol relaxations of the phases in our DFT code (96 atoms): 265 s on 8 vCPUs (Intel Xeon).", "PBEsol single points in our DFT code, with a search for lower electronic states (96 atoms): 1,565 s on 8 vCPUs (Intel Xeon).", "the phases, bands and saddle relaxed again in LDA, in our DFT code, with steps from PET-MAD (96 atoms): 1,760 s on 8 vCPUs (Intel Xeon).", "tighter LDA relaxations of the phases in our DFT code (96 atoms): 322 s on 8 vCPUs (Intel Xeon).", "LDA single points in our DFT code, with a search for lower electronic states (96 atoms): 1,025 s on 8 vCPUs (Intel Xeon).", "HSE06 single points in our DFT code, with a search for lower electronic states (96 atoms): 3,877 s on 16 vCPUs (AMD EPYC).", "r²SCAN+rVV10 single points in our DFT code, with a search for lower electronic states and Berry phases (96 atoms): 7,104 s on 8 vCPUs (Intel Xeon).", "r²SCAN single points in our DFT code, with a search for lower electronic states and Berry phases (96 atoms): 2,652 s on 8 vCPUs (Intel Xeon).", "PBEsol single points in our DFT code, with a search for lower electronic states and Berry phases (96 atoms): 1,741 s on 8 vCPUs (Intel Xeon).", "LDA single points in our DFT code, with a search for lower electronic states and Berry phases (96 atoms): 2,042 s on 8 vCPUs (Intel Xeon).", "r²SCAN+rVV10 single points in our DFT code, with a search for lower electronic states (96 atoms): 243 s on 8 vCPUs (Intel Xeon).", "HSE06 single points in our DFT code, with a search for lower electronic states (96 atoms): 94 s on one H100."]}